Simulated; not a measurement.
{"formula": "Ge(SeO3)2", "space_group": "Pa-3", "property": "point defect", "of": {"defect": "Ga on Ge's site"}, "method": {"name": "r²SCAN supercell at one k-point, searched from several starting structures in PBEsol, corrected for its size, and set against HSE06's band edges", "program": "VASP 6.6.1, with our DFT code for the band edges and the permittivity, and pydefect 0.10.1 for the correction", "known_error": "Twenty-four acceptors' levels were 0.26 eV from measured ones on average, and mostly too deep, and localised holes were up to 0.8 eV too deep; formation energies were 0.5 eV off for Schottky and Frenkel pairs, nearly all in halides, and a like calculation of neutral oxygen vacancies was 0.8 eV off."}, "notes": ["Charges from +1 to −1 were calculated, in a supercell of 72 atoms whose images lie 11.0 Å apart. There, at one mean-value k-point, away from Γ, VASP relaxed eleven defect structures with PBEsol, and then, with r²SCAN, the best at each charge that the defect held. A relaxation stops, often at its first step in the second functional, once it is predicted to gain under 4 meV more in the first or 8 meV in the second, and that gain is counted. One that runs out of steps may have up to 50 meV left. The size correction (after Kumagai and Oba) uses a static permittivity of 7.7.", "This Ga has no valence electron left to give once the defect's charge is −1, so at +1 the further holes are on the host's atoms. Only the nearest neighbours are listed, so longer bonds may be left out. HSE06 often makes so wide a gap too narrow, by a few tenths of an eV or, in the widest, by over 2 eV, so levels may lie further from one edge or both than is given, and one just inside the true gap may be missed. The edges' error also passes into the formation energies of charged states, and of those with a shallow or localised carrier.", "The remaining notes are on the crystal's structure and ground state.", "The gap in r²SCAN is typically 20 to 30% too narrow, by our tests."], "caution": "Some of these results are doubtful; see the notes after them.", "values": {"host_band_gap_eV": 5.09, "stable_charges": [1, 0, -1], "transition_levels": [{"charges": "+1/0", "above_valence_band_eV": null, "below_conduction_band_eV": null}, {"charges": "0/-1", "above_valence_band_eV": 1.17, "below_conduction_band_eV": 3.93, "kind": "hole localised at the defect"}], "formation_energy_with_fermi_level_at_valence_band_top_eV": {"+1": 1.3, "0": 1.61, "-1": 2.78}, "formation_energy_with_fermi_level_in_mid_gap_eV": 0.23, "growth_for_these_energies": {"favours_the_defect": "most", "chemical_potentials_from_elements_at_0_K_eV": {"Ga": -3.68, "Ge": -3.47}, "in_equilibrium_with": ["O₂ gas at 1000 K and 1 bar", "elemental Se", "solid Ga₂(SeO₃)₃ (structure by analogy)"]}, "unpaired_electrons": {"+1": 0, "0": 1, "-1": 0}, "capture_of_a_carrier": {"charge_before": 0, "captures": "electron", "zero_phonon_line_eV": 3.93, "relaxation_energy_eV": 1.03, "mean_phonon_energy_meV": 62, "huang_rhys_factor": 16.7, "classical_barrier_to_nonradiative_capture_eV": 2.04, "emission_peak_if_radiative_eV": 2.9, "emission_width_at_300_K_eV": 0.65}}, "structure": {"cell": {"a": 7.799}, "sites": [["Ge", "4a", 0, 0, 0], ["Se", "8c", 0.3297, 0.3297, 0.3297], ["O", "24d", 0.0279, 0.7384, 0.4699]], "relaxed_in": "r²SCAN", "starting_structure": "a calculated one from the Materials Project"}, "ground_state": {"method": "r²SCAN", "program": "our DFT code", "energy_above_hull_meV_per_atom": 5, "magnetic_order": "none"}, "notes_on_the_results": {"notes": ["Aligned by the mean electrostatic potential, HSE06's valence-band top lies 0.74 eV below r²SCAN's, and its conduction-band bottom 0.44 eV above r²SCAN's, whose gap is 3.91 eV with the supercell's settings. Unless it is said below, a deep level stays put while those edges move, so its depth changes by that edge's shift.", "The level (+1/0) isn't settled, since if the localised hole comes out too deep, it comes out too near the valence band. The crossing (+1/−1) doesn't depend on that, and lies 0.74 eV above the valence-band top. At the level (0/−1) the hole is localised on a single O (one with 1 Ga and 1 Se neighbours). Its energy is taken from the orbital that it empties, in the distorted cell with that orbital filled, since r²SCAN would spread it out, and moves with the valence-band top from r²SCAN to HSE06.", "At a charge of −1, it has 6 O at 1.96 Å, where Ge had 6 O at 1.89 Å. At a charge of +1, it has 5 O at 1.84 to 2.05 Å, where Ge had 6 O at 1.89 Å (of which 1 O is now 2.36 Å away), and lies 0.3 Å off the site, and one O atom has moved 1.2 Å off its site, and two O have formed a bond of 1.46 Å. At a charge of 0 the defect has the localised hole. 58% of its orbital is on one O, with 27% in all on two more O nearby. The first O's bond to Se, of 1.68 Å, lengthens by 0.08 Å, and its bond to Ga, of 1.96 Å, lengthens by 0.13 Å. Farther out, one O at 2.75 Å moves most, by 0.34 Å.", "At a charge of 0 the defect can capture an electron from the conduction-band bottom, which frees 3.93 eV. The atoms then move, by 3.8 amu^½ Å in mass-weighted distance, and give 1.03 eV to phonons, so the emission peaks at 2.90 eV. Of that relaxation, 0.29 eV is the correction for the cell's size, mostly for the ions' polarisation beyond it. The motion and its forces are only those within the cell. By the forces that set off that motion, the phonons' mean energy is 62 meV, and so the Huang–Rhys factor is 17. That makes the band 0.59 eV wide at half its height in the cold, and 0.65 eV at 300 K. The two states' parabolas cross 2.0 eV up, which is the classical barrier to capture without light. Any error in HSE06's gap passes into these energies. Stiff modes rule the phonons' mean energy, so the Huang–Rhys factor is a lower bound. In our tests in GaN, this method's emission peaks were 0.15 to 0.9 eV too low.", "By this method a hole also traps itself in the perfect crystal, by 0.43 eV, so no more than the rest of its depth binds it to the defect.", "These numbers aren't settled, and are only for information. Counted from the valence-band top, the runs put the level (+1/0) at 0.31 eV.", "O₂ is taken as no richer than at 1000 K and 1 bar, and all else is at 0 K. With the Fermi level less than 2.31 eV below the conduction-band bottom its energy is below zero, so it would form until it had pushed the Fermi level back.", "The remaining notes are on the crystal's structure and ground state.", "The crystal lies 5 meV per atom above another structure of this formula, one from the Materials Project in space group P2_1/c."]}, "run_times": {"this_property": ["Our DFT code, r²SCAN single point (36 atoms, 3×3×3 k-mesh): 11 s on 4 vCPUs (AMD EPYC).", "Our DFT code, HSE06 single point with band energies (36 atoms, 3×3×3 k-mesh, bands at 1 k-point): 56 s on 16 vCPUs (AMD EPYC).", "Our DFT code, r²SCAN single point with band energies (36 atoms, 54 k-points, bands at 4 k-points): 21 s on 4 vCPUs (AMD EPYC).", "Our DFT code, r²SCAN DFPT Γ-point phonons, permittivity and Born charges with their ground state (36 atoms, 3×3×3 k-mesh, further k-points of its own for the field's response): 76 s on 16 vCPUs (AMD EPYC).", "pydefect, finite-size charge corrections, 17 runs: 2 to 3 s each on 4 vCPUs, summing to 40 s.", "Its runs, timed or not, include those on the perfect crystal, and any on an element, but not those behind its hull of competing phases."]}}